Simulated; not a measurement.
{"formula": "Mg4TeSe3", "space_group": "R3m", "property": "point defect", "of": {"defect": "Li on Mg's site", "site": ["Mg", "3a", 0, 0, 0.7467]}, "method": {"name": "DD-RSH-CAM supercell at one k-point, with the atoms held where r²SCAN+rVV10 left them after a search in PBEsol, and corrected for its size", "program": "VASP 6.6.1, with our DFT code for the band gap and the permittivities, and pydefect 0.10.1 for the correction", "known_error": "Four deep acceptors' levels were 0.4 to 1.2 eV deeper than measured."}, "notes": ["The remaining notes are on the crystal's structure and ground state.", "The gap in r²SCAN+rVV10 is typically 20 to 30% too narrow, by our tests.", "With spin–orbit coupling a gap in r²SCAN+rVV10 is usually too narrow, so it needn't be nearer the real one than the gap without."], "caution": "Some of these results are doubtful; see the notes after them.", "values": {"stable_charges": null, "transition_levels": null}, "structure": {"cell": {"a": 4.278, "c": 42.023}, "sites": [["Mg", "3a", 0, 0, 0], ["Mg", "3a", 0, 0, 0.2403], ["Mg", "3a", 0, 0, 0.4936], ["Mg", "3a", 0, 0, 0.7467], ["Te", "3a", 0, 0, 0.3065], ["Se", "3a", 0, 0, 0.0611], ["Se", "3a", 0, 0, 0.5547], ["Se", "3a", 0, 0, 0.8078]], "relaxed_in": "r²SCAN+rVV10", "starting_structure": "a calculated one, made by putting other elements into a structure from the Materials Project or the Crystallography Open Database and relaxing it with the learned potential PET-OMat"}, "ground_state": {"method": "r²SCAN+rVV10", "program": "our DFT code", "energy_above_hull_meV_per_atom": 37, "magnetic_order": "none"}, "notes_on_the_results": {"notes": ["Charges from +1 to −1 were calculated, in a supercell of 56 atoms whose images lie 11.3 Å apart. There, at one mean-value k-point, away from Γ, VASP relaxed twelve defect structures with PBEsol, and then, with r²SCAN+rVV10, the best at each charge that the defect held. A relaxation stops, often at its first step in the second functional, once it is predicted to gain under 4 meV more in the first or 8 meV in the second, and that gain is counted. One that runs out of steps may have up to 50 meV left. The size correction (after Kumagai and Oba) uses a static permittivity of 6.9. Of three sites it is on the one that is lowest at a charge of −1, by 0.04 and 0.04 eV in PBEsol. Its other charges were started only there, and on another site its levels may differ. Of the four sites that Mg has, only three were calculated.", "VASP then ran DD-RSH-CAM on three of the defect's structures and on the perfect cell, with the atoms held. Those are the states that were stable in r²SCAN or might become so, and the hybrid hasn't tested any other charge. The valence-band top is the perfect cell's highest level, moved by r²SCAN's step from its k-point to the true top, and the gap of 3.2 eV is DD-RSH-CAM's by our DFT code. These values leave out spin–orbit coupling, which narrows the ground state's gap by 0.27 eV. DD-RSH-CAM's share of exact exchange falls from 100% at short range to 22% at long range, which is the inverse of the crystal's electronic permittivity, and is half way between at 0.4 Å.", "Its levels in DD-RSH-CAM aren't settled, since at a charge of 0 a carrier has a wide orbital, which in so small a cell gains up to 0.3 eV too much by exchange with itself.", "Counting from the valence-band top, the study from r²SCAN+rVV10's energies, in HSE06's gap of 2.5 eV, has (0/−1) not settled.", "These further numbers aren't settled. By DD-RSH-CAM's own states, at +1, 0 and −1, (0/−1) lies 0.61 eV above the valence-band top. The energy of so spread a hole depends on the cell. At its one k-point, the perfect crystal's highest filled level lies 0.13 eV below the valence-band top, and the hole gains up to 0.34 eV by exchange with itself."]}, "run_times": {"this_property": ["Our DFT code, r²SCAN DFPT permittivity and Born charges with their ground state (8 atoms, 100 k-points, further k-points of its own for the field's response): 15 s on 16 vCPUs (AMD EPYC).", "Our DFT code, RPA@r²SCAN dielectric matrix at one q-point with its ground state (8 atoms, 4 k-points, 926 empty bands, 150 eV screening cutoff): 12 s on 16 vCPUs (AMD EPYC).", "Our DFT code, DD-RSH-CAM single point (8 atoms, 49 k-points): 24 s on 16 vCPUs (Intel Xeon 6975P-C).", "Our DFT code, DD-RSH-CAM's screened stand-in single point with band energies (8 atoms, 49 k-points, bands at 1 k-point): 61 s on 16 vCPUs (Intel Xeon).", "Our DFT code, r²SCAN single point, 2 runs (8 atoms): 5 s (49 k-points) and 6 s (196 k-points) on 4 vCPUs (AMD EPYC 9R45).", "Our DFT code, r²SCAN single point with band energies, 3 runs (8 atoms): from 6 s (49 k-points, bands at 8 k-points) to 15 s (49 k-points, bands at 41 k-points) on 4 vCPUs, summing to 30 s.", "Our DFT code, HSE06 single point with band energies (8 atoms, 49 k-points, bands at 1 k-point): 48 s on 16 vCPUs (Intel Xeon).", "Our DFT code, r²SCAN DFPT Γ-point phonons, permittivity and Born charges with their ground state (8 atoms, 100 k-points, further k-points of its own for the field's response): 5 s on one H100 GPU.", "pydefect, finite-size charge corrections, 16 runs: 2 to 3 s each on 4 vCPUs, summing to 35 s.", "Its runs, timed or not, include those on the perfect crystal, and the semilocal search for the defect's structures."]}}